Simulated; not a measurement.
{"formula": "Sr2CoGaO5", "space_group": "Cmc2_1", "property": "refractive index and optical absorption", "method": {"name": "r²SCAN+U by independent particles, moved to HSE06's gap, without excitons, local fields, phonons or spin–orbit coupling", "program": "dft", "known_error": "We have no test on magnets, and in our tests on 54 other crystals with direct gaps over 1.2 eV, it missed the refractive index measured below the gap by 3% on average."}, "notes": ["In a magnet one shift for all transitions is crude, and those within an ion's own shell, which colour many such crystals, are missing.", "The onsets share the error of HSE06's gap. In our tests on 44 magnetic insulators of 3d metals, HSE06 missed the measured gap, mostly an edge of absorption, by 0.7 eV on average, and was usually too wide.", "The remaining notes are on the crystal's structure and ground state.", "In our tests on oxides, the gap in r²SCAN with a U missed measured ones by 0.5 eV on average, and was about as often too wide as too narrow.", "r²SCAN+U can choose the wrong magnetic order, or give one to a crystal that really has none."], "structure": {"cell": {"a": 3.242, "b": 14.192, "c": 10.171}, "sites": [["Sr", "4a", 0, 0.1127, 0], ["Sr", "4a", 0, 0.1339, 0.3873], ["Co", "4a", 0, 0.2238, 0.6678], ["Ga", "4a", 0, 0.4414, 0.2322], ["O", "4a", 0, 0.0504, 0.6422], ["O", "4a", 0, 0.2875, 0.0441], ["O", "4a", 0, 0.3153, 0.298], ["O", "4a", 0, 0.349, 0.6859], ["O", "4a", 0, 0.5001, 0.3916]], "relaxed_in": "r²SCAN+U (U = 2.3 eV on Co)", "starting_structure": "a calculated one from the Alexandria database"}, "values": {"refractive_index_at_long_wavelengths": 1.97, "electronic_permittivity": 3.87, "refractive_index_at_589_nm": 2.03, "refractive_index_at_589_nm_by_polarisation": {"along a": 2.06, "along b": 2.07, "along c": 1.96}, "birefringence_at_long_wavelengths": 0.094, "birefringence_at_589_nm": 0.106, "abbe_number": 18, "onset_of_direct_absorption_at_1_per_μm_eV": 3.34, "onset_above_band_gap_eV": 0.11, "onset_of_direct_absorption_at_10_per_μm_eV": 3.82, "direct_absorption_at_589_nm_per_μm": 0, "efficiency_of_an_ideal_solar_cell_0.5_μm_thick_by_direct_absorption_percent": 1.9}, "ground_state": {"method": "r²SCAN+U", "program": "dft", "energy_above_hull_meV_per_atom": 70, "magnetic_order": "antiferromagnetic"}, "notes_on_the_results": {"notes": ["Every transition is moved up by 1.38 eV, which makes the least direct gap 3.31 eV, as in HSE06. The band gap in HSE06 is 3.22 eV, and without phonons nothing is absorbed between the two.", "The transition across r²SCAN+U's least direct gap is weak: its Kane energy 2|p|²/m is 0.01 eV, as a mean over polarisations (0.00 along a, 0.00 along b and 0.03 along c). That is summed over the 2 transitions within about 0.03 eV of the lowest. The first transition at that point whose mean Kane energy is 1 eV or more lies 2.32 eV higher.", "Some polarisation reaches 1 per μm at 3.32 eV, and at 3.50 eV all of them do, a spread of 0.18 eV. By axis, it is first reached at 3.32 eV along a, 3.50 eV along b and 3.32 eV along c.", "Up to 10 eV, the mean ε₂, smoothed by 0.1 eV, has peaks of 2.2 at 4.6 eV, 2.6 at 5.8 eV, 2.3 at 6.9 eV and 2.0 at 7.6 eV."]}, "run_times": {"this_property": ["HSE06 single point with band energies (36 atoms, 24 k-points, bands at 6 k-points, spin-polarised): 1.8 min on 32 vCPUs (AMD EPYC).", "r²SCAN+U single point with independent-particle optics (36 atoms, 84 k-points, 42-point k-mesh for the optics, 323 bands, k·p interpolation between the k-points, spin-polarised): 3.6 min on 16 vCPUs (AMD EPYC).", "r²SCAN+U single point with independent-particle optics (36 atoms, 84 k-points, 1 k-point for the optics, 110 empty bands, spin-polarised): 5.0 min on 16 vCPUs (Intel Xeon).", "Together these used 3.3 vCPU-hours."]}}